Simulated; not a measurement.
{"material": "In(101) on V-ended V₂AlC(0001) (211 MAX structure)", "family": "metal films on conducting carbides and nitrides", "design": {"metal": "In(101)", "substrate": "V2AlC(0001):V"}, "interface": "In(101) on V-ended V₂AlC(0001) (211 MAX structure)", "metal_structure": "body-centred tetragonal", "model": "A clean film on a clean face, at 0 K. It is strained to a common cell with at least six of its atoms to a layer, and never to a smaller one or a multiple of that, even where the two lattices match, so it usually meets the face at many different sites. The work of adhesion is the work to part them, or twice the metal's surface energy if that is less. The contact angle follows from it by the Young–Dupré equation.", "method": "r²SCAN+rVV10 with PAW at 450 eV, in the DFT code. The learned potential PET-MAD searched for the face's reconstruction and the film's placing, and DFT relaxed the lowest that it found, with the ceramic's lower half held and the film's outer layers rigid. There is no dipole correction. Each material's crystal and surface energy, and an insulator's band edges, were calculated once beforehand, and aren't among this design's timed runs.", "check_against_measurements": {"summary": "The work of adhesion was compared with published wetting, mostly read at second hand (Samsonov 1980, Xiao 1996, Nicholas 1998, Frage 2002, and others). Nearly all is of liquid drops, whose works were divided by 0.78, the median ratio of the liquids' measured tensions to the calculated surface energies. Only six pairs on these crystals were scored, too few for a verdict. Changes between Ag, Cu, Co and Ni on TiN were 0.89 J/m² off, against 1.68 for predicting none. The one change of substrate was 2.7 J/m² off, against a single doubtful angle for Co on ZrN, so the least change is supported only for a change of metal. On TiN and TiC, Ag, Cu, Co and Sn came out 0.5 to 1.2 J/m² too high. Pairs that reacted in the laboratory or were disputed were left out, though some are allowed here, such as Co on TiC. The angle was not scored, and the height is unchecked. Those six are all on the rock salt structure. Two that were found later, Cu on Mo₂C and Ag on Ti₂SnC, were missed by 0.1 and 0.2 J/m². The second was calculated to wet fully, so its value is just twice silver's surface energy. The other structures are unchecked, as are films of Sb, Bi and compounds.", "properties": {"work of adhesion": {"bar": "missed, with an error in a change of 1.30 J/m² where at most 0.45 was allowed, on 4 independent changes where 8 were needed", "least_change_taken_as_resolved": "1.5 J/m²"}}}, "warnings": ["This face's ending names its highest atoms, or an ionic crystal's highest cation, which needn't make up its whole outer plane."], "caution": "Some of these results are doubtful; see the notes after them.", "work_of_adhesion_J_per_m2": 1.03, "work_to_part_J_per_m2": 3.14, "work_to_part_before_sides_relax_J_per_m2": 3.36, "work_to_part_by_PET_MAD_J_per_m2": 2.88, "given_back_as_sides_relax_J_per_m2": {"film": 0.17, "ceramic": 0.04}, "contact_angle_degrees": 0, "metal_surface_energy_J_per_m2": 0.52, "ceramic_surface_energy_mean_of_both_faces_J_per_m2": 2.72, "first_layer_above_highest_ceramic_atom_angstrom": 2.33, "first_layer_to_nearest_ceramic_atom": {"In–Al": {"least_angstrom": 6.86, "mean_angstrom": 6.89, "film_atoms": 7, "film_atoms_near_the_least": 7, "near_means_within_angstrom": 0.35}, "In–V": {"least_angstrom": 2.77, "mean_angstrom": 2.78, "film_atoms": 7, "film_atoms_near_the_least": 7, "near_means_within_angstrom": 0.35}, "In–C": {"least_angstrom": 3.46, "mean_angstrom": 3.66, "film_atoms": 7, "film_atoms_near_the_least": 7, "near_means_within_angstrom": 0.35}}, "in_the_top_angstrom_of_a_cell_of_the_bare_face": "1 V", "area_angstrom2": 64.6, "film_principal_strains": [0.0115, -0.0388], "angle_as_laid_between_film_shortest_in_plane_bond_and_face_shortest_repeat_degrees": 19.1, "k_mesh": [4, 4, 1], "crystals": ["V₂AlC is indexed in P63/mmc, with a = 2.880 Å, c = 13.098 Å, as DFT relaxed it. It started from the Materials Project's entry mp-1025497, which PET-MAD relaxed first."], "structure_relaxed_by_PET_MAD": {"cell_angstrom": [[8.64, 0.0, 0.0], [-4.32, 7.482, 0.0], [0.0, 0.0, 32.677]], "elements": ["Al", "Al", "Al", "Al", "Al", "Al", "Al", "Al", "Al", "V", "V", "V", "V", "V", "V", "V", "V", "V", "C", "C", "C", "C", "C", "C", "C", "C", "C", "V", "V", "V", "V", "V", "V", "V", "V", "V", "Al", "Al", "Al", "Al", "Al", "Al", "Al", "Al", "Al", "V", "V", "V", "V", "V", "V", "V", "V", "V", "C", "C", "C", "C", "C", "C", "C", "C", "C", "V", "V", "V", "V", "V", "V", "V", "V", "V", "In", "In", "In", "In", "In", "In", "In", "In", "In", "In", "In", "In", "In", "In", "In", "In", "In", "In", "In", "In", "In", "In", "In", "In", "In", "In", "In", "In"], "positions_angstrom": [[0.001, 1.662, 5.5], [-1.439, 4.156, 5.5], [-2.879, 6.65, 5.5], [2.881, 1.662, 5.5], [1.441, 4.156, 5.5], [0.001, 6.65, 5.5], [5.761, 1.662, 5.5], [4.321, 4.156, 5.5], [2.881, 6.65, 5.5], [1.44, 0.832, 7.651], [-0.0, 3.326, 7.651], [-1.44, 5.82, 7.651], [4.32, 0.832, 7.651], [2.88, 3.326, 7.651], [1.44, 5.82, 7.651], [7.2, 0.832, 7.651], [5.76, 3.326, 7.651], [4.32, 5.82, 7.651], [4.32, 7.482, 8.779], [7.2, 2.494, 8.779], [5.76, 4.988, 8.779], [-1.44, 7.482, 8.779], [1.44, 2.494, 8.779], [-0.0, 4.988, 8.779], [1.44, 7.482, 8.779], [4.32, 2.494, 8.779], [2.88, 4.988, 8.779], [-0.0, 1.663, 9.905], [-1.44, 4.157, 9.905], [-2.88, 6.651, 9.905], [2.88, 1.663, 9.905], [1.44, 4.157, 9.905], [-0.0, 6.651, 9.905], [5.76, 1.663, 9.905], [4.32, 4.157, 9.905], [2.88, 6.651, 9.905], [1.444, 0.828, 12.072], [0.004, 3.329, 12.074], [-1.442, 5.825, 12.071], [4.314, 0.827, 12.071], [2.878, 3.326, 12.08], [1.44, 5.819, 12.08], [7.2, 0.823, 12.074], [5.752, 3.326, 12.074], [4.318, 5.817, 12.08], [0.022, 1.654, 14.235], [-1.444, 4.175, 14.233], [-2.882, 6.652, 14.259], [2.885, 1.66, 14.261], [1.455, 4.165, 14.268], [-0.003, 6.645, 14.259], [5.744, 1.644, 14.234], [4.302, 4.159, 14.267], [2.884, 6.629, 14.267], [4.329, 7.489, 15.392], [7.201, 2.491, 15.3], [5.742, 4.982, 15.382], [-1.441, 7.479, 15.415], [1.447, 2.508, 15.387], [-0.012, 4.989, 15.391], [1.45, 7.466, 15.385], [4.324, 2.481, 15.394], [2.881, 4.986, 15.439], [1.453, 0.863, 16.501], [-0.03, 3.314, 16.461], [-1.479, 5.809, 16.497], [4.342, 0.8, 16.498], [2.904, 3.308, 16.541], [1.419, 5.807, 16.538], [7.206, 0.861, 16.458], [5.79, 3.3, 16.458], [4.324, 5.844, 16.54], [4.678, 4.152, 18.835], [8.492, 6.377, 18.884], [5.615, 6.904, 18.906], [2.88, 9.963, 18.814], [2.701, 6.946, 18.84], [7.509, 9.144, 18.904], [9.904, 3.843, 18.846], [2.363, 6.76, 21.765], [5.428, 7.953, 21.709], [2.994, 10.006, 21.734], [0.502, 12.129, 21.747], [8.595, 8.835, 21.69], [6.085, 11.065, 21.75], [7.847, 5.679, 21.72], [3.058, 4.214, 24.478], [6.144, 5.283, 24.478], [3.676, 7.421, 24.478], [1.207, 9.559, 24.478], [9.23, 6.352, 24.478], [6.761, 8.49, 24.478], [4.293, 10.628, 24.478], [4.233, 5.812, 27.177], [7.319, 6.881, 27.177], [4.85, 9.019, 27.177], [2.382, 11.157, 27.177], [1.764, 7.95, 27.177], [7.936, 10.088, 27.177], [9.787, 4.743, 27.177]]}, "structure_relaxed_by_DFT": {"cell_angstrom": [[8.64, 0.0, 0.0], [-4.32, 7.482, 0.0], [0.0, 0.0, 32.677]], "elements": ["Al", "Al", "Al", "Al", "Al", "Al", "Al", "Al", "Al", "V", "V", "V", "V", "V", "V", "V", "V", "V", "C", "C", "C", "C", "C", "C", "C", "C", "C", "V", "V", "V", "V", "V", "V", "V", "V", "V", "Al", "Al", "Al", "Al", "Al", "Al", "Al", "Al", "Al", "V", "V", "V", "V", "V", "V", "V", "V", "V", "C", "C", "C", "C", "C", "C", "C", "C", "C", "V", "V", "V", "V", "V", "V", "V", "V", "V", "In", "In", "In", "In", "In", "In", "In", "In", "In", "In", "In", "In", "In", "In", "In", "In", "In", "In", "In", "In", "In", "In", "In", "In", "In", "In", "In", "In"], "positions_angstrom": [[0.001, 1.662, 5.5], [-1.439, 4.156, 5.5], [-2.879, 6.65, 5.5], [2.881, 1.662, 5.5], [1.441, 4.156, 5.5], [0.001, 6.65, 5.5], [5.761, 1.662, 5.5], [4.321, 4.156, 5.5], [2.881, 6.65, 5.5], [1.44, 0.832, 7.651], [-0.0, 3.326, 7.651], [-1.44, 5.82, 7.651], [4.32, 0.832, 7.651], [2.88, 3.326, 7.651], [1.44, 5.82, 7.651], [7.2, 0.832, 7.651], [5.76, 3.326, 7.651], [4.32, 5.82, 7.651], [4.32, 7.482, 8.779], [7.2, 2.494, 8.779], [5.76, 4.988, 8.779], [-1.44, 7.482, 8.779], [1.44, 2.494, 8.779], [-0.0, 4.988, 8.779], [1.44, 7.482, 8.779], [4.32, 2.494, 8.779], [2.88, 4.988, 8.779], [0.0, 1.663, 9.905], [-1.44, 4.157, 9.905], [-2.88, 6.651, 9.905], [2.88, 1.663, 9.905], [1.44, 4.157, 9.905], [0.0, 6.651, 9.905], [5.76, 1.663, 9.905], [4.32, 4.157, 9.905], [2.88, 6.651, 9.905], [1.446, 0.825, 12.05], [0.003, 3.327, 12.051], [-1.44, 5.823, 12.051], [4.314, 0.825, 12.05], [2.877, 3.321, 12.056], [1.44, 5.82, 12.057], [7.204, 0.823, 12.051], [5.754, 3.323, 12.051], [4.324, 5.814, 12.056], [0.015, 1.657, 14.193], [-1.449, 4.164, 14.195], [-2.879, 6.649, 14.217], [2.881, 1.655, 14.218], [1.442, 4.16, 14.223], [-0.006, 6.644, 14.217], [5.752, 1.645, 14.193], [4.309, 4.149, 14.222], [2.886, 6.636, 14.222], [4.331, 7.488, 15.351], [7.199, 2.488, 15.271], [5.737, 4.973, 15.343], [-1.442, 7.477, 15.378], [1.442, 2.512, 15.344], [-0.019, 4.987, 15.352], [1.457, 7.46, 15.341], [4.323, 2.473, 15.351], [2.879, 4.982, 15.375], [1.445, 0.872, 16.436], [-0.037, 3.314, 16.405], [-1.487, 5.8, 16.436], [4.357, 0.795, 16.432], [2.897, 3.312, 16.462], [1.42, 5.799, 16.459], [7.212, 0.854, 16.401], [5.778, 3.29, 16.405], [4.318, 5.833, 16.461], [4.676, 4.214, 18.77], [8.459, 6.31, 18.825], [5.573, 6.966, 18.838], [2.884, 9.948, 18.73], [2.653, 6.901, 18.766], [7.586, 9.14, 18.826], [9.96, 3.803, 18.771], [2.278, 6.712, 21.714], [5.374, 7.9, 21.69], [2.935, 9.962, 21.662], [0.441, 12.106, 21.708], [8.542, 8.813, 21.677], [6.03, 11.005, 21.71], [7.788, 5.621, 21.691], [3.088, 4.25, 24.468], [6.173, 5.319, 24.468], [3.705, 7.457, 24.468], [1.236, 9.595, 24.468], [9.259, 6.388, 24.468], [6.791, 8.526, 24.468], [4.322, 10.664, 24.468], [4.262, 5.848, 27.167], [7.348, 6.917, 27.167], [4.879, 9.055, 27.167], [2.411, 11.193, 27.167], [1.794, 7.986, 27.167], [7.965, 10.124, 27.167], [9.816, 4.779, 27.167]]}, "work_of_adhesion_is_capped": "The calculated work to part is larger than the metal's own work of cohesion, so the work of adhesion is the latter. The work to part is the interface's, and a margin of under about 0.1 J/m² doesn't settle which would break first.", "notes_on_the_results": {"warnings": ["The first layer's atoms have moved sideways against one another by 0.6 Å in rms, so that layer has turned or rearranged under the rest of the film, and the results are for that structure. In PET-MAD this placing takes 2.88 J/m² to part, against a median of 2.87 for all 16.", "Relaxed from where they part, the two sides would give 3.19 J/m². The work to part is less, since a side lies lower when it's relaxed as it was first made."]}, "run_times": ["search of a film's placings with PET-MAD (100 atoms): 58 s on 16 vCPUs (Intel Xeon).", "r²SCAN+rVV10 relaxation of a slab, 5 runs (28 to 100 atoms): 40 to 753 s each on 16 vCPUs (AMD EPYC, Intel Xeon)."]}